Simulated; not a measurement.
{"formula": "Sr2ScGeS5", "space_group": "Cmc2_1", "property": "relaxed structure and formation energy", "method": {"name": "r²SCAN", "program": "dft", "known_error": "On compounds other than oxides and halides in our tests, it missed measured formation enthalpies by 0.06 eV per atom and volumes by 1.6% on average. Its competing phases and elements may have used any of our builds. Put on one zero, their energies agreed within 0.13 meV per atom in nine of ten, but about one magnetic run in fifty ended in another state."}, "notes": ["A learned potential took the relaxation's first steps, and DFT finished it. No distortion of lower symmetry was looked for, except any that an order of spins or orbitals brings, so the crystal may be unstable against one.", "The hull is built from a list of measured and predicted phases of these elements, in the same method. Most of those were relaxed by a learned potential and then loosely by DFT, which in a few left the potential's cell as it was.", "In our tests the cohesive energies of 22 transition metals missed by 0.4 eV per atom on average, and a compound carries its elements' errors in proportion.", "The states at the Fermi level are averaged over about 0.1 eV.", "A label such as Sr1 counts that element's sites, in the structure's order.", "Our list of phases has no other structure of this formula, so none was compared."], "values": {"formation_energy_eV_per_atom": -1.78, "energy_above_hull_meV_per_atom": 74, "cohesive_energy_eV_per_atom": 4.7, "band_gap_eV": 0.0, "states_at_fermi_level_per_eV_per_atom": 0.06, "unenhanced_sommerfeld_coefficient_mJ_per_K2_per_mol_of_atoms": 0.14, "density_g_per_cm3": 3.57, "volume_Å3_per_atom": 23.43, "magnetic_order": "none", "dimensions_of_bonding": 3, "is_polar": true, "nearest_neighbours_Å": {"Ge–S": 2.25, "Sc–S": 2.46, "Sr–S": 3.01}, "neighbours": {"Sr1": "8 S at 3.01 to 3.40 Å", "Sr2": "8 S (7 at 3.04 to 3.24 and 1 at 3.75 Å) [1 more S at 3.90 Å]", "Sc": "6 S at 2.46 to 2.76 Å [ScS₆ octahedron, uneven bonds, angles 79 to 104°]", "Ge": "4 S (1 at 2.25, 2 at 2.30 and 1 at 2.35 Å) [GeS₄, with angles of 96, 102, 111 and 128°]", "S1": "2 Ge at 2.30 Å (128° apart), 1 Sc at 2.74 Å and 2 Sr at 3.40 and 3.75 Å", "S2": "2 Sc at 2.63 Å (104° apart) and 3 Sr (1 at 3.02 and 2 at 3.10 Å)", "S3": "1 Ge at 2.35 Å, 2 Sc at 2.76 Å and 3 Sr (1 at 3.24 and 2 at 3.31 Å)", "S4": "1 Sc at 2.46 Å and 4 Sr (2 at 3.01 and 2 at 3.04 Å)", "S5": "1 Ge at 2.25 Å and 4 Sr (2 at 3.05 and 2 at 3.09 Å)"}, "shortest_distances_of_other_pairs_Å": {"Sc–Ge": 3.46, "Sr–Sc": 3.78, "Sr–Ge": 3.87}, "lowest_mixture_of_other_formulas": [{"formula": "Sr2GeS4", "space_group": "Ama2", "share_of_atoms": 0.583, "formation_energy_eV_per_atom": -1.637, "structure_is_by_analogy": true}, {"formula": "SrSc2S4", "space_group": "Pnma", "share_of_atoms": 0.389, "formation_energy_eV_per_atom": -2.312, "structure_is_from": "the Materials Project"}, {"formula": "Ge", "share_of_atoms": 0.028}], "energy_above_that_mixture_meV_per_atom": 74}, "structure": {"cell": {"a": 4.134, "b": 17.083, "c": 11.943}, "sites": [["Sr", "4a", 0, 0.1183, 0], ["Sr", "4a", 0, 0.1282, 0.3628], ["Sc", "4a", 0, 0.2088, 0.6576], ["Ge", "4a", 0, 0.4429, 0.2402], ["S", "4a", 0, 0.0485, 0.6557], ["S", "4a", 0, 0.2947, 0.0218], ["S", "4a", 0, 0.3138, 0.3069], ["S", "4a", 0, 0.3518, 0.6782], ["S", "4a", 0, 0.4994, 0.9092]], "relaxed_in": "r²SCAN", "before_relaxation": {"source": "a calculated one from the Alexandria database", "space_group": "Cmc2_1", "cell": {"a": 4.117, "b": 17.248, "c": 12.031}, "sites": [["Sr", "4a", 0, 0.1196, 0], ["Sr", "4a", 0, 0.1291, 0.3637], ["Sc", "4a", 0, 0.2097, 0.6574], ["Ge", "4a", 0, 0.4426, 0.2399], ["S", "4a", 0, 0.0497, 0.6505], ["S", "4a", 0, 0.294, 0.0212], ["S", "4a", 0, 0.3139, 0.3065], ["S", "4a", 0, 0.3522, 0.6784], ["S", "4a", 0, 0.4995, 0.9087]]}}, "notes_on_the_results": {"notes": ["Through its 8 S, Sr1 shares faces with 3 Sr, edges with 3 Sr, 3 Sc and 2 Ge, and corners with 4 Sr, 3 Sc and 2 Ge. Through its 8 S, Sr2 shares faces with 3 Sr and 1 Sc, edges with 3 Sr and 2 Sc, and corners with 4 Sr, 2 Sc and 5 Ge. Through its 6 S, Sc shares a face with 1 Sr, edges with 5 Sr, 2 Sc and 2 Ge, and corners with 5 Sr. Through its 4 S, Ge shares edges with 2 Sr and 2 Sc, and corners with 7 Sr and 2 Ge (Ge–S–Ge 128°).", "The formation energy is relative to fcc Sr (ferromagnetic in r²SCAN, unlike the real metal; the moments lower that metal by about 8 meV per Sr atom), hcp Sc (ferromagnetic in r²SCAN, unlike the real metal; the moments lower that metal by about 40 meV per Sc atom), diamond Ge and orthorhombic S₈.", "No lower state came from starting with parallel spins."]}, "run_times": {"relaxation_and_ground_state": ["The learned potential PET-MAD, first guess at the structure, which DFT may not use (18 atoms): 23 s on 4 vCPUs (AMD EPYC).", "r²SCAN single point, 2 runs (18 atoms): 28 s (24 k-points, spin-polarised) and 46 s (80 k-points, light settings) on 4 vCPUs (Intel Xeon).", "r²SCAN single point, 3 runs (18 atoms): from 12 s (80 k-points, spin-polarised, light settings) to 23 s (240 k-points) on 16 vCPUs (AMD EPYC), summing to 49 s.", "r²SCAN relaxation (18 atoms, 120 k-points, 6 steps): 29 s on 16 vCPUs (AMD EPYC).", "r²SCAN single point with band energies (18 atoms, 120 k-points, bands at 122 k-points): 24 s on 16 vCPUs (AMD EPYC).", "Together these used 34 vCPU-minutes."]}}